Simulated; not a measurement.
{"film": "amorphous In–Ga–Zn oxide (In:Ga:Zn = 3:1:1)", "atoms_in_a_cell": {"In": 42, "Ga": 14, "Zn": 14, "O": 98}, "method": "Plane-wave PAW calculations in our DFT code, on periodic amorphous cells of about 72 metal atoms, which a learned potential quenched and r²SCAN relaxed. The other methods are single points there, and the nuclei are at rest. DD-PBE0 has 1/ε∞ of exact exchange, and HISS is a double range-separated hybrid. DD-RSH-CAM has Thomas and Fermi's range here, counting the d shells, which isn't fitted to ε(q) as the published method's is. In the gaps that share is 0.26 and that range 1.28 Å⁻¹, while for ε∞ DD-PBE0's share is 1.11 over r²SCAN's ε∞ of the cell. The structures are from the one k-point (¼, ¼, ¼), and the levels and masses from a 2×2×2 mesh that includes Γ. Permittivities are by perturbation theory, with the field on a shifted 2×2×2 mesh. The middle of the smooth cutoff is at 540 eV, or 510 in the hybrids and 570 in TASK, and the ageing's trials were at 330.", "film's_making": "The film is modelled by 8 cubic, periodic and stoichiometric cells of 168 atoms, with no surface and no hydrogen of their own. A learned potential cooled each from a melt, at 10 K/ps from 1,900 to 700 K, at no pressure. r²SCAN relaxed the cells to zero pressure, though a cube keeps a shear stress of about 1 GPa, and aged them: it put a vacancy (neutral, and +2) or a proton at each O, or a hydride beside each metal atom, relaxed, undid that and relaxed again, and kept any form that was over 0.04 eV lower with no O–O or metal–metal bond. A wider search can still find lower ones. A sputtered or ALD film isn't made so, and its structure may differ.", "definitions": "The gap is from the highest filled level to the lowest empty one. The former is a localised tail state, so it isn't a Tauc gap. An edge's zero is the electrostatic potential within 0.5 Å of the O nuclei, less the free atom's, as a mean. It depends on the PAW datasets, so only changes between films in one method mean anything. Those aren't band offsets, since the zero moves with O's neighbours, as a core level does. The mass is the mean of three at the conduction band's minimum, with no carriers. The ions' part is harmonic and at fixed strain, and one soft mode can raise it greatly, so a film's is its cells' median. A metal atom is bonded to each O within 2.65 Å for In, 2.4 for Ga and 2.5 for Zn. The number of atoms that a state is spread over is the inverse of the sum of their shares' squares. Bragg strength is the mean of the three largest |⟨exp(ik·r)⟩|², and crystal-like atoms are counted by Steinhardt's q₆, each for the more ordered of the cations and the anions. A cell that passed 0.35 or 25% was dropped.", "known_errors": "In one cell of InGaZnO₄, Γ alone gave gaps within 0.05 eV (1.1%) of this mesh's in r²SCAN, TASK, HSE06, PBE0, DD-RSH-CAM and G₀W₀, and finer meshes raised r²SCAN's ε∞ by 0.4%. G₀W₀'s gap there, at Γ, was 21% wider from HSE06 than from r²SCAN. Before any ageing, eight cells of InGaZnO₄ that were three times as large had mean gaps at Γ 11 ± 4% narrower in r²SCAN and 7 ± 2% in HSE06 than eight of this size (with standard errors). So the gap isn't converged in size, probably since a larger cell holds a deeper tail state. In r²SCAN those cells were 1.3 ± 0.8% denser, and their mean bonds 0.1 to 0.2% longer. For ten cells drawn at random across the films, r²SCAN in VASP (at 600 eV, with its own PAW datasets) gave gaps at Γ 1.2 to 2.7% narrower than our DFT code's, and pressures of 0.8 to 1.1 GPa, which our DFT code's stiffnesses turn into 0.8 to 1.2% more volume. With harder datasets, at 750 eV and Γ alone, one of them had −0.6 GPa.", "lab_check": "Against measured films, r²SCAN's densities of InGaZnO₄, In₂O₃ and Ga₂O₃ were 2.3% off and the peaks of six bond lengths 0.9% (root mean squares), within our bars of 5 and 2%. Ten measured gaps, of eight compositions from In:Ga:Zn 1:0:1 to Ga₂O₃, were compared with the nearest of ours. On average HSE06's were 21% too narrow, which misses our bar of 15%, r²SCAN's 56%, TASK's 25% and those of G₀W₀ on r²SCAN 6%, while HISS's were 8% too wide, DD-PBE0's 9% and DD-RSH-CAM's 34%. A measured gap is an extrapolated onset, which leaves out the tail states that set these. HSE06's changes with composition were off by 18% of the measured changes (0.14 eV), within our bar of 50%. With no bar set, for InGaZnO₄ and Ga₂O₃ the root of DD-PBE0's ε∞ was 3 to 5% under the refractive index at 620 to 980 nm, and that ε∞ with the ions' part was 1 and 10% over the static permittivity. The masses and edges weren't checked.", "cell": 8, "structure_in_r²SCAN": {"cube's_side_Å": 12.9744, "positions_Å": ["In 6.640 5.716 9.373", "In 5.772 9.479 10.819", "In 11.033 12.820 9.999", "In 10.206 6.219 8.299", "In 3.327 1.960 0.534", "In 2.156 9.042 5.842", "In 9.107 2.519 4.883", "In 9.208 8.869 3.615", "In 2.938 9.869 12.495", "In 2.743 2.859 6.494", "In 11.763 8.270 6.037", "In 10.436 11.729 0.798", "In 12.366 3.722 9.172", "In 12.272 10.129 11.916", "In 6.944 2.928 1.798", "In 12.760 10.348 8.364", "In 2.073 0.938 3.951", "In 9.747 5.932 4.860", "In 6.279 9.615 1.460", "In 4.810 10.337 7.207", "In 4.346 5.847 5.651", "In 7.727 1.199 11.619", "In 2.451 4.144 3.247", "In 11.432 1.442 7.066", "In 10.232 11.339 6.433", "In 0.982 12.057 1.238", "In 12.911 1.410 12.170", "In 12.745 7.034 10.394", "In 9.926 2.206 1.321", "In 1.111 6.869 0.475", "In 9.164 2.545 9.116", "In 5.274 12.926 2.446", "In 12.629 9.054 2.511", "In 7.367 0.545 6.590", "In 6.957 6.853 12.497", "In 8.586 12.029 3.271", "In 9.501 4.785 11.504", "In 7.246 7.262 6.402", "In 12.516 3.771 5.043", "In 4.813 12.691 9.351", "In 3.800 6.804 11.265", "In 7.729 11.810 9.365", "Ga 3.045 10.473 3.199", "Ga 2.573 8.379 9.134", "Ga 0.340 11.380 4.909", "Ga 1.701 4.234 11.232", "Ga 10.772 7.396 12.906", "Ga 1.993 12.691 7.423", "Ga 5.159 2.462 4.710", "Ga 11.989 4.242 0.034", "Ga 5.047 3.791 11.745", "Ga 3.424 4.781 8.656", "Ga 8.781 9.993 11.940", "Ga 1.788 12.149 10.571", "Ga 7.054 4.071 6.786", "Ga 5.563 2.567 9.118", "Zn 0.927 6.042 7.273", "Zn 10.066 9.289 9.310", "Zn 6.917 6.833 2.914", "Zn 9.010 5.439 1.642", "Zn 5.025 5.127 1.345", "Zn 2.251 1.920 9.505", "Zn 3.837 7.582 1.868", "Zn 11.589 0.455 3.688", "Zn 4.175 12.345 5.409", "Zn 1.611 6.913 4.093", "Zn 12.221 5.723 2.604", "Zn 5.288 8.703 4.408", "Zn 5.032 12.175 12.217", "Zn 7.369 10.558 5.876", "O 6.759 11.585 2.279", "O 5.943 5.595 7.098", "O 1.403 2.762 4.834", "O 12.802 5.724 8.783", "O 8.805 3.055 2.901", "O 9.052 6.672 0.028", "O 3.779 12.191 7.513", "O 3.105 3.353 11.976", "O 10.253 0.275 2.265", "O 6.009 6.765 4.671", "O 1.240 10.103 3.846", "O 4.114 3.999 4.691", "O 3.747 10.284 5.153", "O 9.485 10.453 2.176", "O 5.154 3.202 0.649", "O 12.371 3.343 7.075", "O 1.585 0.768 0.278", "O 8.150 6.673 8.220", "O 1.633 6.031 11.505", "O 7.101 8.908 3.285", "O 9.188 2.713 11.209", "O 4.384 3.349 7.733", "O 11.906 2.416 0.679", "O 2.450 10.672 1.407", "O 11.331 8.736 4.084", "O 6.989 5.036 1.779", "O 6.198 9.074 6.291", "O 11.252 1.960 4.920", "O 11.155 6.287 6.461", "O 8.943 6.709 3.069", "O 9.266 1.832 7.081", "O 0.748 8.592 9.210", "O 10.878 9.569 7.469", "O 3.122 6.589 9.220", "O 3.301 7.468 4.882", "O 5.866 7.465 1.262", "O 11.441 5.826 11.886", "O 11.576 11.929 4.942", "O 0.779 5.201 3.918", "O 0.739 7.413 5.930", "O 6.014 11.962 5.905", "O 5.864 7.429 10.584", "O 0.345 10.083 6.353", "O 10.115 4.232 0.587", "O 7.243 3.610 8.566", "O 2.596 5.081 6.890", "O 7.590 5.364 11.157", "O 1.363 11.628 8.809", "O 3.448 5.687 2.258", "O 11.498 10.695 10.032", "O 4.381 9.265 2.712", "O 1.588 12.538 5.630", "O 0.442 12.837 3.143", "O 12.334 10.678 1.126", "O 7.289 9.079 12.482", "O 10.401 9.183 12.375", "O 8.354 11.681 7.365", "O 12.942 3.509 11.396", "O 11.676 12.646 12.077", "O 8.945 11.742 12.384", "O 1.292 7.758 2.384", "O 0.969 0.808 10.472", "O 4.609 0.375 0.596", "O 5.019 5.567 12.409", "O 12.894 8.145 12.187", "O 11.111 4.743 3.843", "O 8.452 0.511 4.752", "O 1.205 10.967 11.873", "O 1.688 1.490 7.678", "O 1.880 3.858 9.415", "O 8.028 1.549 0.662", "O 6.423 0.866 8.443", "O 3.528 8.938 10.629", "O 8.581 4.444 5.786", "O 5.864 1.779 3.183", "O 8.960 10.642 4.879", "O 3.241 9.059 7.615", "O 3.532 12.320 3.419", "O 6.205 2.576 10.957", "O 10.263 4.449 9.384", "O 2.779 2.289 2.486", "O 4.839 4.626 9.928", "O 11.361 1.847 9.232", "O 3.001 7.821 0.092", "O 9.009 0.398 9.894", "O 0.319 5.002 1.082", "O 8.460 9.973 10.085", "O 3.822 1.339 5.315", "O 11.471 12.439 7.816", "O 9.037 7.815 5.553", "O 10.807 7.601 9.705", "O 5.797 10.700 9.081", "O 6.471 12.546 10.977", "O 6.631 2.549 5.811", "O 11.660 7.338 1.566", "O 3.562 11.873 10.873", "O 5.008 10.268 12.704", "O 4.068 1.563 9.769"], "greatest_shear_stress_from_being_held_cubic_GPa": 1.2}, "network_in_r²SCAN": {"percent_of_atoms_by_their_number_of_bonds": {"In": {"4": 5, "5": 50, "6": 45}, "Ga": {"4": 50, "5": 43, "6": 7}, "Zn": {"3": 7, "4": 64, "5": 21, "6": 7}, "O": {"2": 1, "3": 42, "4": 55, "5": 2}}, "bonds'_quartiles_Å": {"In–O": [2.104, 2.147, 2.224], "Ga–O": [1.848, 1.884, 1.953], "Zn–O": [1.945, 1.978, 2.085]}, "percent_of_linked_polyhedra_that_share": {"a corner": 75, "an edge": 24, "a face": 1}, "radius_of_a_cell's_widest_void_to_the_nuclei_Å": 2.5, "Bragg_strength": 0.16, "percent_of_crystal-like_atoms": 0, "mean_Bader_charges_e": {"In": 1.94, "Ga": 1.94, "Zn": 1.31, "O": -1.29}}, "edge_states_in_HSE06": {"highest_filled": {"atoms_that_it_is_spread_over": 8, "percent_on": {"In": 2, "Ga": 1, "Zn": 6, "O": 91}}, "lowest_empty": {"atoms_that_it_is_spread_over": 149, "percent_on": {"In": 35, "Ga": 6, "Zn": 7, "O": 51}}}, "warnings_on_these_values": ["permittivities: soft_polar_mode"], "values": {"gap, in eV": {"r²SCAN": 0.95, "TASK": 1.86, "HSE06": 2.0, "HISS": 2.9, "DD-PBE0": 2.79, "DD-RSH-CAM": 3.56, "G₀W₀ on r²SCAN": 2.3}, "valence edge against a reference at the O atoms, in eV": {"r²SCAN": -10.07, "TASK": -10.57, "HSE06": -10.86, "HISS": -11.86, "DD-PBE0": -11.34, "DD-RSH-CAM": -12.15}, "conduction edge against a reference at the O atoms, in eV": {"r²SCAN": -9.12, "TASK": -8.71, "HSE06": -8.86, "HISS": -8.96, "DD-PBE0": -8.56, "DD-RSH-CAM": -8.58}, "electron's effective mass, in m₀": {"r²SCAN": 0.208, "TASK": 0.261, "HSE06": 0.233}, "optical permittivity ε∞": {"r²SCAN": 4.3, "DD-PBE0": 3.88}, "ions' part of the static permittivity": {"r²SCAN": 12.0}, "density, in g/cm³": {"r²SCAN": 6.3}, "mean In–O bond, in Å": {"r²SCAN": 2.176}, "mean Ga–O bond, in Å": {"r²SCAN": 1.917}, "mean Zn–O bond, in Å": {"r²SCAN": 2.017}, "mean number of bonds of In": {"r²SCAN": 5.4}, "mean number of bonds of Ga": {"r²SCAN": 4.57}, "mean number of bonds of Zn": {"r²SCAN": 4.29}, "mean number of bonds of O": {"r²SCAN": 3.58}}, "ageing_in_r²SCAN": {"trials": 418, "of_which_lowered_the_cell": 5, "lower_forms_taken": 3, "each_cell's_fall_in_energy_eV": [0.57], "like_trials_afterwards_at_random_sites": 24, "falls_of_over_0.04_eV_in_those": []}, "note_on_the_runs": "A run of the ageing, or of its test, holds dozens to hundreds of relaxations, of which only the longest gives the steps and atoms below. A figure in a warning there is one run's.", "run_times": ["anneals by molecular dynamics, and relaxations with a learned potential, and not DFT, 7 runs (168 atoms): 155 to 1,189 s each on one shared H100.", "r²SCAN relaxation of the atoms and the volume, in our DFT code (168 atoms): 55 s on 16 vCPUs (AMD EPYC).", "r²SCAN relaxations that age the cell, in our DFT code, 2 runs (167 to 169 atoms): 434 to 1,217 s each on one H200.", "r²SCAN relaxation of the atoms and the volume, in our DFT code (168 atoms): 18 s on one H200.", "permittivities by perturbation theory, in r²SCAN and then DD-PBE0, in our DFT code (168 atoms): 184 s on one H200.", "single points in r²SCAN, TASK, HSE06, HISS, DD-PBE0, DD-RSH-CAM, with the search for lower states, in our DFT code (168 atoms): 185 s on one H200.", "G₀W₀ on r²SCAN, in our DFT code (168 atoms): 44 s on one H200.", "effective masses by perturbation theory, in r²SCAN, TASK and HSE06, in our DFT code (168 atoms): 25 s on one H200.", "r²SCAN relaxations that test the cell's ageing, in our DFT code (167 atoms): 91 s on one H200."]}